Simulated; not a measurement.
{"formula": "Na2Pt(OH)6", "space_group": "P-3", "property": "large polarons", "method": {"name": "r²SCAN+rVV10, by Fröhlich's model and Feynman's solution of it, from the band masses, the Born charges and the vibrations at Γ, with the response to a field in r²SCAN", "program": "dft", "known_error": "In our tests on six simple semiconductors and halides, the electrons' coupling lay within 20% of the value that follows from measurements in five (listed by Devreese, arXiv:cond-mat/0004497) and was half of it in CuCl (whose measured phonon we took from memory), and holes, edges of d or f bands and compounds of Pb, Bi or Po weren't tested."}, "notes": ["Spin–orbit coupling is left out. Where an edge is made of the levels of Pt, other than s levels, it can change that carrier's mass severalfold, and the other values change with the mass.", "Masses are in electron masses, at the polar phonons' energy from each band edge, and α is the Fröhlich coupling. The model leaves out short-range forces, which can trap a carrier whatever its α.", "Here k is in the reciprocal vectors of the cell that is given.", "The remaining notes are on the crystal's structure and ground state.", "In our tests on compounds of Rh, Ir, Pd, Pt or Au with oxygen or a halogen, the gap in r²SCAN+rVV10 was typically 30 to 50% narrower than HSE06's, which may itself be too wide."], "structure": {"cell": {"a": 5.758, "c": 4.545}, "sites": [["Na", "2d", "1/3", "2/3", -0.056], ["Pt", "1a", 0, 0, 0], ["O", "6g", 0.0216, 0.3025, 0.247], ["H", "6g", 0.1479, 0.3325, 0.4057]], "relaxed_in": "r²SCAN+rVV10", "starting_structure": "a measured one, of the deuterated compound, from the Crystallography Open Database"}, "values": {"electron_frohlich_coupling": 3.22, "electron_polaron_binding_meV": 205, "electron_polaron_mass_m_e": 3.6, "hole_frohlich_coupling": 4.8, "hole_polaron_binding_meV": 310, "hole_polaron_mass_m_e": 14, "mean_longitudinal_polar_phonon_meV": 61}, "ground_state": {"method": "r²SCAN+rVV10", "program": "dft", "energy_above_hull_meV_per_atom": 0, "magnetic_order": "none"}, "notes_on_the_results": {"notes": ["ε∞ is 3.02 and ε₀ is 5.87, and 1/ε∞ − 1/ε₀, as a mean over directions, is 0.159. The longitudinal polar modes that screen most lie between 27 and 97 meV. One mean stands for them only roughly.", "Electrons, at L: the conductivity mass is 1.5, and α uses ⟨√m⟩² = 1.7. Summed over the polar modes, α is 3.22, and with a mean phonon of 61 meV the length √(ħ/2mω) is 6.1 Å. The polaron is bound by 205 meV, and its mass is 3.6. With the band's anisotropy, the coupling adds to the polaron's mass, to first order, as α = 3.97 would in a round band. By direction and band, the masses run from about 0.80 to 8.4 or more, so one mass stands for them only roughly. The band is no ellipsoid, and by a rough estimate its warping could change the polaron's mass by a tenth to a fifth.", "Holes, at a point near k = (0.32, 0.33, 0.49): the conductivity mass is 3.5, and α uses ⟨√m⟩² = 3.7. Summed over the polar modes, α is 4.80, and with a mean phonon of 60 meV the length √(ħ/2mω) is 4.1 Å. The polaron is bound by 310 meV, and its mass is 14. With the band's anisotropy, the coupling adds to the polaron's mass, to first order, as α = 5.43 would in a round band. By direction and band, the masses run from about 1.8 to 6.8 or more, so one mass stands for them only roughly. So heavy a carrier, with so short a length, may really be a small polaron, which this model doesn't describe. The band is no ellipsoid, and by a rough estimate its warping could change the polaron's mass by a tenth to a fifth. Another valley at M, 0.06 eV further from the gap, is left out. At L the valence bands are within 0.04 eV of this edge, which a parabola with that conductivity mass wouldn't be, so the holes' values are rough.", "Each band within 0.12 eV of an edge is calculated out to 0.4 Å⁻¹ from it, and interpolated smoothly between the calculated directions. The conductivity mass is from the carriers' mean squared speed in those bands, by Boltzmann's weights. Their kT is set to two fifths of the phonons' energy, so that a parabolic band's current would be carried at that energy.", "For the coupling and the range of masses, a band is taken as a parabola in each direction, which understates α and the polaron's mass where it flattens further out. Where it doesn't reach the phonons' energy, the parabola is fitted where it comes nearest to that, and is rough. In the coupling, a split-off band counts by its Boltzmann factor at 300 K, or is left out if it's over 0.04 eV away and flat in some direction. A polaron's mass is the conductivity mass times the factor that Feynman's whole solution gives for the ellipsoid that best fits its band.", "The remaining notes are on the crystal's structure and ground state.", "Its volume ends 7% smaller than in the measured structure from which it began. The calculation leaves out thermal and zero-point expansion."]}, "run_times": {"this_property": ["r²SCAN+rVV10 finite-difference Γ-point phonons with their ground state (15 atoms, 80 k-points): 30 s on 16 vCPUs (AMD EPYC).", "r²SCAN DFPT permittivity and Born charges with their ground state (15 atoms, 80 k-points, further k-points of its own for the field's response): 9 s on 16 vCPUs (AMD EPYC).", "r²SCAN+rVV10 single point with band energies, 2 runs (15 atoms, 80 k-points): 6 s (bands at 189 k-points) and 8 s (bands at 393 k-points) on 16 vCPUs (AMD EPYC).", "r²SCAN+rVV10 single point with band energies, 4 runs (15 atoms, 80 k-points): from 6 s (bands at 1 k-point) to 8 s (bands at 31 k-points) on 4 vCPUs (AMD EPYC), summing to 27 s.", "r²SCAN+rVV10 single point with band energies (15 atoms, 80 k-points, bands at 190 k-points): 15 s on 4 vCPUs (Intel Xeon).", "Together these used 17 vCPU-minutes."]}}